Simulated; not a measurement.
{"material": "amorphous SiO₂/largely crystalline HfO₂ with an oxide layer of 75% Tb and 25% Ti", "family": "dipole layers between amorphous silica and largely crystalline hafnia", "design": {"dopant": "Ti", "codopant": "Tb", "share": 75}, "added_cations_1e14_per_cm2": {"Tb": 5.44, "Ti": 1.81}, "method": "Learned potentials made this structure. NEP89 quenched the two films, and PET-MAD relaxed them, and then, with every mass set to 25 u, melted the middle of the stack at 5000 K, held it at 3200 K for 4.5 ps, cooled it to 1400 K in 9 ps and then to 100 K, and relaxed it. r²SCAN in our DFT code at 500 eV (PAW, Γ point, dipole correction) then relaxed it for up to 12 steps, towards 0.12 eV/Å. Atoms tagged 0 stayed where the potentials put them, and those tagged 2 moved as one body. The undoped stacks' and crystalline oxides' values were calculated beforehand in our DFT code, with the same PAW files. A threshold shift is the vacuum step of a blank, which is the same stack with a layer of HfO₂, less this stack's. The learned potential is poor for open 4f shells, so it melted Y in place of Tb, and only the DFT relaxation tells the two apart. There Tb is trivalent, with its 4f electrons held in the core, so their levels are left out of the gap.", "check_against_measurements": {"summary": "This method missed its check against measured shifts twice. At first, against the stack with no layer, only three of La, Al, Y, Mg and Sc had the right sign, where four were asked. The blank was brought in after that, and Ti, Ta, Sr and three lanthanides were tried, the last with Y standing in for them in the melt. Differences between layers were then 0.32 V off (root mean square), where 0.25 was allowed and predicting no change gives 0.44. Against the blank, ten of the 11 shifts were too negative, and two of the three measured as positive weren't reproduced. The most negative shift was about twice the largest reported for it, and for the four new elements with negative measured shifts, differences were no better than predicting none. So the check supports a large change's direction, and not its size. Most measured doses are unknown, and two values are inferred from abstracts. The other elements, and the gap, thickness and energy, are unchecked.", "properties": {"threshold shift": {"bar": "missed, with differences between layers 0.32 V off, where 0.25 was allowed and predicting no change gives 0.44, and two of three measured positive shifts not reproduced", "least_change_taken_as_resolved": "0.75 V"}}}, "limits": "There is no silicon channel, gate metal or fixed charge, and the layer was put at the interface by hand. The potentials have no explicit long-range electrostatics. PET-MAD's energies favour large dipoles more than r²SCAN's do, so it probably exaggerates differences between layers. The slab's free faces can set its gap. The melt's height is fixed by an assumed volume for each oxide, which the added thickness mostly repeats.", "caution": "Some of these results are doubtful; see the notes after them.", "zero_of_the_shifts": "The blank only adds HfO₂ to HfO₂, which should shift nothing, yet its vacuum step lies 0.26 ± 0.05 V from that of the stack with no layer, for an unknown cause. So the zero of these shifts is unsure by about that much, and those from the blank were mostly more negative than the measured ones. This layer's mean shift is negative from the blank and positive from the stack with no layer, so the calculation doesn't show which way it moves a threshold.", "cells": 128, "threshold_shift_V": {"mean": -0.257, "standard_error": 0.068}, "added_thickness_angstrom": {"mean": 2.535, "standard_error": 0.025}, "slab_gap_r2SCAN_plus_HSE06_opening_eV": {"mean": 4.547, "standard_error": 0.084}, "energy_per_cation_from_crystalline_oxide_eV": {"mean": -0.107, "standard_error": 0.034}, "single_cells_shifts_V": [0.15, 0.02, 0.1, -0.72, 0.31, 1.08, 0.19, 0.22, -0.64, 0.05, -0.31, 0.18, 1.38, -1.05, -0.2, -0.53, -0.9, 0.06, -1.46, 0.34, -0.28, 0.5, -1.05, 0.05, -0.09, -0.36, -0.48, -1.41, -0.45, -0.31, -0.49, -0.66, -0.4, -0.25, -0.65, 0.43, -0.71, 0.18, -0.4, -0.64, -1.37, -0.03, 0.08, -1.23, -0.2, 0.15, -0.98, 0.43, 0.43, -0.39, 0.35, -0.27, 0.74, 0.94, 0.23, 1.37, 0.53, -2.25, -0.34, -0.64, 0.23, 0.0, 0.35, -0.75, -0.67, -0.68, -1.16, -1.1, -0.02, 0.57, -1.76, 1.76, 1.32, 1.68, 0.3, -0.86, -0.43, -1.74, 0.26, -1.26, -0.57, -0.61, 0.28, -0.26, 0.34, -0.52, -0.99, -0.69, -0.52, -0.4, 0.56, -0.37, -2.02, -0.65, 0.23, 0.4, -1.72, -0.24, -0.36, 0.11, -1.49, -0.47, 0.45, -1.46, -2.01, -0.35, 0.0, -1.02, 0.17, 0.53, 0.52, -0.51, -0.94, -0.81, 0.25, -0.82, -1.36, 0.19, -0.66, -1.14, 0.24, -0.52, 0.28, 0.8, -0.85, 0.3, 0.22, 1.26], "report": "Means over 128 cells, each ± its standard error. Learned potentials melted, quenched and relaxed them, and r²SCAN relaxed their middles further.\nThreshold shift from the blank: −0.26 ± 0.07 V. Single cells scatter by 0.76 V, with quartiles of −0.68, −0.30 and +0.24 V.\nThat is a dipole of −0.09 ± 0.02 D for each added cation, counted positive where the hafnia's side is positive.\nFrom the stack with no layer, the shift would be +0.01 ± 0.07 V. The check against measurements didn't settle which zero is better. The two zeros give opposite signs here.\nFormal ionic charges on the same atoms, with no electronic screening, would give −0.28 ± 0.30 V from the blank.\nIn 4 of the cells, HSE06 at fixed atoms moves the shift by +0.01 ± 0.01 V. That isn't included.\nNo measured shift was compared for Tb.\nMeasured with Ti alone, in other stacks: about +0.25 V for 1 nm of its oxide (Maeng et al., Applied Physics Letters 96, 082905, 2010).\nTb: effective coordination number 5.3, with Tb–O bonds of 2.28 Å. Of its oxygens, 43% also bind Si and 56% Hf. Its depths have a standard deviation of 2.0 Å.\nTi: effective coordination number 4.3, with Ti–O bonds of 1.87 Å. Of its oxygens, 30% also bind Si and 52% Hf. Its depths have a standard deviation of 1.6 Å.\nAgainst the stack with no layer, Si–O–Si bridges change by −2.5 ± 0.2 a cell, and oxygens on just one Si by +5.0 ± 0.4. Against the blank, whose HfO₂ itself opens about two bridges, they change by −0.4 ± 0.2 and +0.9 ± 0.4.\nThickness added to the stack with no layer: +2.53 ± 0.03 Å. The melt was held 2.65 Å taller, by an assumed 36.5 Å³ for each added cation with its oxygen, so this thickness mostly repeats an input.\nGap of the whole slab: 4.55 ± 0.08 eV, against 5.09 in the blank. It is r²SCAN's mean of 3.29 eV, plus the 1.26 eV that HSE06 adds in 4 of the cells.\nIn r²SCAN the highest filled state lies 95% on O, with 19% in the two unmelted outer layers. In r²SCAN the lowest empty state lies 67% on Ti, 24% on O, 5% on Hf, with 6% in the two unmelted outer layers. A state's shares are as our DFT code divides it among the atoms, and another division would give other shares.\nEnergy to take in a cation from Tb₂O₃ (space group 206, relaxed in r²SCAN in VASP) and TiO₂ (space group 136, relaxed in r²SCAN in VASP): −0.11 ± 0.03 eV. It includes what the fast quench leaves in the glass.\nThe learned potential is poor for open 4f shells, so it melted Y in place of Tb, and only the DFT relaxation tells the two apart. There Tb is trivalent, with its 4f electrons held in the core, so their levels are left out of the gap.\nr²SCAN's root mean square force on the melted atoms was 0.21 eV/Å before it relaxed them. The largest force left in a cell has a median of 0.10 eV/Å, and is at most 4.36.", "notes_on_the_results": {"known_limit": "Where our DFT code holds a lanthanide's 4f shell in the core, it uses pslibrary's PAW files with an added f projector. That projector was set by agreement with VASP, so a repeat in VASP isn't wholly independent. "}, "run_times": ["melt and quench of 2 cells with the learned potential PET-MAD, 64 runs (165 atoms): 2,053 to 5,616 s each on 4 vCPUs (AMD EPYC, Intel Xeon).", "r²SCAN relaxation in our DFT code, 128 runs (165 atoms): 130 to 933 s each on 16 vCPUs (AMD EPYC, Intel Xeon).", "HSE06 single point in our DFT code, 4 runs (165 atoms): 661 to 766 s each on 16 vCPUs (AMD EPYC)."]}